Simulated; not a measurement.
{"formula": "In2GaAlS6", "space_group": "C2/c", "property": "large polarons", "method": {"name": "r²SCAN, by Fröhlich's model and Feynman's solution of it, from the band masses, the Born charges and the vibrations at Γ", "program": "dft", "known_error": "In our tests on six simple semiconductors and halides, the electrons' coupling lay within 20% of the value that follows from measurements in five (listed by Devreese, arXiv:cond-mat/0004497) and was half of it in CuCl (whose measured phonon we took from memory), and holes, edges of d or f bands and compounds of Pb, Bi or Po weren't tested."}, "notes": ["Spin–orbit coupling is left out. Where an edge is made of the levels of In, other than s levels, it can change that carrier's mass severalfold, and the other values change with the mass.", "Masses are in electron masses, at the polar phonons' energy from each band edge, and α is the Fröhlich coupling. The model leaves out short-range forces, which can trap a carrier whatever its α.", "The remaining notes are on the crystal's structure and ground state.", "The gap in r²SCAN is typically 20 to 30% too narrow, by our tests."], "structure": {"cell": {"a": 11.557, "b": 15.7, "c": 5.907, "beta": 120.49}, "sites": [["In", "8f", 0.1293, 0.0845, 0.0802], ["Ga", "4e", 0, 0.3202, 0.25], ["Al", "4e", 0, 0.6745, 0.25], ["S", "8f", 0.1105, 0.4083, 0.6078], ["S", "8f", 0.1298, 0.0774, 0.6438], ["S", "8f", 0.131, 0.2515, 0.1239]], "relaxed_in": "r²SCAN", "starting_structure": "a calculated one from the Alexandria database"}, "values": {"electron_frohlich_coupling": 1.13, "electron_polaron_binding_meV": 39, "electron_polaron_mass_m_e": 0.5, "hole_frohlich_coupling": 3.03, "hole_polaron_binding_meV": 108, "hole_polaron_mass_m_e": 5.4, "mean_longitudinal_polar_phonon_meV": 34}, "ground_state": {"method": "r²SCAN", "program": "dft", "energy_above_hull_meV_per_atom": 56, "magnetic_order": "none"}, "notes_on_the_results": {"notes": ["ε∞ is 5.71 and ε₀ is 11.2, and 1/ε∞ − 1/ε₀, as a mean over directions, is 0.0848. The longitudinal polar modes that screen most lie between 15 and 56 meV. One mean stands for them only roughly.", "Electrons, at Γ: the conductivity mass is 0.40, and α uses ⟨√m⟩² = 0.42, over 2 bands. Summed over the polar modes, α is 1.13, and with a mean phonon of 34 meV the length √(ħ/2mω) is 16.3 Å. The polaron is bound by 39.1 meV, and its mass is 0.50. By direction and band, the masses run from about 0.19 to 0.72 or more, so one mass stands for them only roughly.", "Holes, at Γ: the conductivity mass is 2.9, and α uses ⟨√m⟩² = 3.0. Summed over the polar modes, α is 3.03, and with a mean phonon of 34 meV the length √(ħ/2mω) is 6.1 Å. The polaron is bound by 108 meV, and its mass is 5.4."]}, "run_times": {"this_property": ["r²SCAN DFPT Γ-point phonons, permittivity and Born charges with their ground state (20 atoms, 45 k-points, further k-points of its own for the field's response): 2.1 min on 16 vCPUs (Intel Xeon).", "r²SCAN single point with band energies (20 atoms, 24 k-points, bands at 105 k-points): 20 s on 16 vCPUs (Intel Xeon).", "r²SCAN single point with band energies (20 atoms, 24 k-points, bands at 6 k-points): 19 s on 4 vCPUs (Intel Xeon).", "Together these used 41 vCPU-minutes."]}}